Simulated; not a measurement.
{"fragment": "Cl", "formula": "Cl", "covered_by": "CH3*, 6 in the cell, or 4.8 a nm²", "face": "tetragonal WSi₂(112)", "about": "Part of a network of reactions for the thermal atomic layer deposition of WSi2 on itself. The slab was cut from the crystal at rev-vdW-DF2's lattice (a = 3.226, c = 7.858 Å), and is 8.4 Å thick, with its lowest 57% of atoms held and Si outermost. In rev-vdW-DF2 it had the lowest surface energy of 19 endings of 9 low-index faces that aren't polar, each in its smallest cell, at chemical potentials midway between those of the film's equilibria with its two neighbouring solids. In rev-vdW-DF2's tests of this slab with Cl, CO and an adatom, a finer k-mesh than the energies' moved an energy of adsorption by up to 0.005 eV (0.3%), a wider cell (where the site was the same) by 0.04 eV (2.4%), and more held layers by 0.09 eV (5.5%), where the percentages are of those energies' mean size. Its outer atoms shift off their symmetric places, in patterns that lie within 0.02 eV a cell of one another. The film is taken to be this form of the crystal, though it may grow in another, or be amorphous.", "method": "Plane-wave PAW DFT in our DFT code. rev-vdW-DF2 made the structures and vibrations, from starts that learned potentials proposed, and r²SCAN+rVV10, optB88-vdW and RPBE are single points on those structures. optB88-vdW is close kin to rev-vdW-DF2, so their agreement shows little. RPBE has no dispersion, so it binds large fragments too weakly, to the slab and to each other. A star marks what is adsorbed. Energies are electronic, with no zero-point energy unless they say so. PET-MAD ran with D3 dispersion. The slab is W24Si60, with its lowest 48 atoms held, in a cell of 1.24 nm² by 25 Å, with a dipole correction. Its k-mesh is 2×2 shifted for structures and 3×3 for energies, which are extrapolated from a Gaussian smearing of 0.2 eV. Each energy had a search for lower electronic states. rev-vdW-DF2's also tested for a magnet, and the other methods have spin only where it found one. In a bond or a structure the slab's atoms are marked (s) and the layer's (l), and z is from the slab's highest atom under the layer alone. Atoms count as bonded within 1.22 times the sum of their covalent radii plus 0.1 Å, and hollows of different stacking aren't told apart. Wavenumbers are with the slab held still, so by the reduced mass the stretch of a bond to one of its atoms is too low, by up to about half where that atom is much the lighter. The layer is held still too, so the stretch of a heavy atom's bond to one of its light atoms can be several times too low. The layer's copies are spectators, and whatever the equation names is added to them. Every structure has that same count, which stay whole on the slab but are arranged anew, and its energy is taken against the layer alone, as its own search arranged it, which needn't be the lowest way. What is added can squeeze the spectators into the rest of a small cell, which can cost more than on a wide face at this coverage. Only a metal atom that is added, bare or in a complex, may bond to spectators, and not if one of its ligands is their like. Any other bond to one counts as another species, and so as another step. Whether such a layer would form, or last at a process's temperature, isn't tested here.", "the_layer_alone_in_rev-vdW-DF2": {"copies_by_their_bonds": {"C to 1 Si": 6}}, "known_errors": ["Against 9 binding energies of H, O and small molecules on Ru, Rh and Ir, derived from measurements, the mean absolute error was 0.33 eV (29% of the mean size) in rev-vdW-DF2, 0.49 (43%) in r²SCAN+rVV10, 0.33 (29%) in optB88-vdW and 0.29 (25%) in RPBE. In rev-vdW-DF2, all of them were too strong. RPBE's error is mostly that of NH₃ and two alkanes, which it binds too weakly or not at all. In rev-vdW-DF2, 7 differences between them of over 0.2 eV (0.61 on average) were 25% off, and 100% had the right sign. So rev-vdW-DF2 missed our pass mark (0.2 eV and 25%, with differences under 50% off and 85% right in sign). Trends between faces are barely tested. No measured case had a halogen, a precursor or a large ligand, or was on Mo or a compound.", "That check is of clean faces. Among spectators only two values were checked, water's binding among O on Ru and CO's barrier to burning among O on Rh (with 0.44 of a layer, against the measured 0.5), and the mean absolute error was 0.18 eV (20% of the mean size) in rev-vdW-DF2, 0.33 (37%) in r²SCAN+rVV10, 0.18 (21%) in optB88-vdW and 0.27 (30%) in RPBE. These are too few for a pass.", "A lower arrangement may exist. A fragment that is no step's reactant has seldom had such a start.", "Of 161 random states and tops on covered faces, a search twice as long from another seed found one lower by over 0.1 eV for 29 (18%), by 1.12 eV at most, and only a higher one for 25. It found one for 1 of the 2 that had none.", "In 14 random cases with no spin in the narrower cells, VASP's r²SCAN+rVV10 gave the saddles' heights over their two ends within 0.008 eV of this program's on average (1.0% of their mean size), and 0.04 eV at worst."], "search": "The learned potential PET-MAD relaxed 68 starts, and then 32 changes to the lowest. Another learned potential relaxed the lowest again. DFT relaxed 5 of the proposed structures.", "reaction": "Cl(g) → Cl*", "its_energy_eV": {"covered": {"rev-vdW-DF2": -2.86, "r²SCAN+rVV10": -2.81, "optB88-vdW": -2.89, "RPBE": -2.23, "range": "0.66 eV, 24% of their mean size (0.08 eV without RPBE)", "signs": "agree"}, "clean": {"rev-vdW-DF2": -3.82, "r²SCAN+rVV10": -3.93, "optB88-vdW": -3.8, "RPBE": -3.49}}, "rise_from_the_clean_face_eV": {"rev-vdW-DF2": 0.96, "r²SCAN+rVV10": 1.12, "optB88-vdW": 0.91, "RPBE": 1.26, "range": "0.35 eV, 33% of their mean size (0.21 eV without RPBE)", "signs": "agree"}, "in_rev-vdW-DF2": {"bonded": "Cl to 1 Si", "bonded_on_the_clean_face": "Cl to 1 Si", "bonds_to_the_slab_Å": {"Cl1–Si(s)": [2.21]}, "bader_charge_e": -0.73, "work_function_eV": {"the_layer_alone": 4.12, "with_it": 4.44}, "to_the_nearest_spectators_Å": ["Cl1–H(l) 2.77", "Cl1–H(l) 2.79", "Cl1–C(l) 3.28"], "structure_Å": "Cl1 0.00 0.00 1.86; Si(s) 0.33 0.33 -0.30; H(l) -0.61 -2.66 2.33; H(l) -2.68 -0.58 2.34; C(l) -0.39 3.26 1.87"}, "run_times": ["a search for a fragment's layers with the learned potential PET-MAD (156 atoms): 7,983 s on 16 vCPUs (AMD EPYC).", "anneals by molecular dynamics, and relaxations with a learned potential, and not DFT (108 atoms): 103 s on one shared H100.", "relaxations with a learned potential, and not DFT, 2 runs (108 to 109 atoms): 1 to 2 s each on one shared H100.", "rev-vdW-DF2 relaxation of a slab in our DFT code, 7 runs (108 to 109 atoms): 95 to 189 s each on 16 vCPUs (AMD EPYC, Intel Xeon).", "rev-vdW-DF2 single point on a slab in our DFT code, with a search for lower electronic states, 3 runs (108 to 109 atoms): 27 to 640 s each on 16 vCPUs (AMD EPYC, Intel Xeon).", "a search for a fragment's poses with the learned potential PET-MAD (85 atoms): 104 s on 16 vCPUs (AMD EPYC).", "a search for a fragment's poses among spectators with the learned potential PET-MAD (109 atoms): 296 s on 16 vCPUs (AMD EPYC).", "r²SCAN+rVV10 single point on a slab in our DFT code, with a search for lower electronic states, 2 runs (108 to 109 atoms): 95 to 169 s each on 16 vCPUs (AMD EPYC).", "optB88-vdW single point on a slab in our DFT code, with a search for lower electronic states, 2 runs (108 to 109 atoms): 46 to 63 s each on 16 vCPUs (AMD EPYC, Intel Xeon).", "RPBE single point on a slab in our DFT code, with a search for lower electronic states, 2 runs (108 to 109 atoms): 45 to 58 s each on 16 vCPUs (AMD EPYC, Intel Xeon).", "rev-vdW-DF2 force constants of an adsorbate by finite differences in our DFT code (109 atoms): 77 s on 16 vCPUs (AMD EPYC)."]}